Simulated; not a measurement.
{"film": "phosphosilicate glass with one P to eight Si", "gas": "H₂O", "bond": "P–O", "reaction": "P–O + H₂O → P–OH + H–O", "method": "Plane-wave PAW DFT in VASP 6.6.1, at Γ, in fixed periodic cells with one molecule and no spin. The learned potential PET-MAD, with D3(BJ), proposed paths from each bond's roomiest sides, chose the bonds that DFT repeats, and chose the optimiser's steps. r²SCAN+rVV10 converged every minimum and saddle on its own forces at 400 eV, and relaxed down both sides of each saddle. Vibrations, and the energies that an outcome or a doubt quotes, are also at those settings. The other energies are single points at those structures, at 600 eV and with harder PAW datasets for most non-metals, in r²SCAN+rVV10, r²SCAN, rev-vdW-DF2 and PBE0-D3(BJ), of which the last three may prefer other structures. The top and the products were also tried as a triplet and with opposed spins, in r²SCAN+rVV10.", "cells": "The film is modelled by 5 periodic cells, with no surface, which were chosen from 12 for a low energy and a wide gap. Each was built from chosen groups, with no dangling bond, by Wooten, Winer and Weaire's bond switching on our own rough springs, at a chosen 2.2 g/cm³, so its chemistry is assumed, and a deposited film has more defects. The learned potential PET-MAD-S 1.6 then relaxed each, with or without a brief anneal, and kept whichever of 50 or more local disturbances lowered it, and r²SCAN+rVV10 relaxed it to zero stress. This record uses 3 of them, with their atoms relaxed again in VASP.", "atoms_in_a_cell": {"Si": 32, "P": 4, "O": 74}, "check_against_measurements": "These reactions missed our check against the literature, which is thin, and covers only H₂O and H₂ at Si–O, Ge–O, Si–Si and Si–N. With zero-point energies, r²SCAN+rVV10's lowest energies of reaction were 0.5 to 1.6 eV under four measured enthalpies, in silica, a sodium silicate and amorphous silicon, with one sign right. That mean error of 1.1 eV, or 530% of their size, misses both our first mark of 35% and the looser 0.3 eV that replaced it. Looking afterwards, we found each measured value between our lowest and typical ones, so these quickly made cells' most strained bonds are probably weaker than those that such measurements see. Only two of three measured orders were right, as H₂ came out harder to free from silicon than from its nitride. Two barriers met their mark of 25% on average, which says little: H₂'s release from silicon was 36% too high, and SiO₂'s typical barrier for H₂O matched a value that a model only extrapolates from the growth of cracks.", "known_errors": "In 14 such reactions of small molecules, all four functionals put the top too low against CCSD(T), by 0.16 to 0.23 eV on average (12 to 18%). So their agreement doesn't bound the error, and a rate may be 10³ to 10⁴ times too high at 25 °C, though tunnelling would raise the true one. Their energies of reaction were 0.03 to 0.05 eV off (4 to 8%). At 26 bonds in films, none of them a sulphide or selenide, our second DFT code agreed in r²SCAN+rVV10 to about 0.01 eV (1 to 2%). So did a 2×2×2 mesh, but for In₂O₃ and silicon's Si–Si, where it was 0.05 to 0.08 eV higher (3 to 13%). The search can miss the molecule's lowest pose near a bond, which leaves a barrier too low. The rest is by the learned potential. In a cell twice as wide, tops moved by 0.05 eV on average (3%) and products by 0.08 eV (13%), mostly down. The choice of random bonds leaves a typical value unsure by about 0.2 eV (11% of a top, and 27% of an energy of reaction), and a lowest value depends on these cells' few most strained bonds. In eight cases of silicon's compounds with no metal, a search with twice the effort moved no lowest or median top or energy of reaction by over 0.07 eV (7% of their mean size).", "definitions": "The molecule H–Y splits across one of the film's bonds M–X, to give M–Y and X–H. Here M is P, X is O, and Y is the molecule's O. Paths on which the molecule first adds to M's P=O, whose O then passes H to X, were searched too. Energies over the free gas include the strain of making room in a cell of fixed volume, which a surface would spare, and which can outweigh the bonds' own energies in a dense film or for a large molecule. The molecule reacts alone, inside the film. A second molecule, a surface, a charge or a radical can lower the barrier greatly. Other reactions, as where H goes to an atom that isn't bonded to M, weren't searched, and may be easier or end lower. These products too may lie lower once they have moved further apart. The top is the path's highest saddle, and the barrier counts from the lowest minimum found before it, which is usually the intact molecule near the bond or bound to M. Its way through the film to that minimum isn't included, and may be the slower step. The potential also proposed other forms of the molecule and of the products near the path's two ends, and the ways between those and the path weren't followed. The energy of reaction is that of the products' lowest form found. Where the film relaxed lower once the gas was taken away, energies count from that. Rates are for one bond, by harmonic transition-state theory, with no tunnelling or back reaction. Only the molecule, M, X and X's own H vibrate, none more softly than 60 cm⁻¹. A prefactor goes with the barrier as given, and so holds the zero-point term. The rate at 1 bar is the rate once there times the chance that a molecule is there, in equilibrium with an ideal gas, and free energies have each gas at 1 bar. The film needn't last at these temperatures.", "search": "The cells have 36 such bonds. The potential searched 24 at random, and 12 more whose tops or products were their cell's lowest in a quicker look at the rest. At the random ones it found a saddle at 24. Those counts aren't DFT's. At each bond with a barrier the potential then tried eight more poses of the intact molecule, and any in which the film had moved far or settled was passed over. DFT relaxed the lowest if it looked likely to add at least 0.08 eV and a tenth to the barrier, beyond any lasting change of the film at the path's start. The potential also tried these bonds' products with Y and P's terminal O exchanged, and DFT relaxed any clearly lower form. Where like gases had a path by way of P=O at a bond, their saddles were tried there too, and the run times include those gases' searches. A bond's products may be those of another path there, with Y on another side of P.", "summary_eV": {"the lowest top over the free gas": {"r²SCAN+rVV10": 0.68, "r²SCAN": 0.9, "rev-vdW-DF2": 0.82, "PBE0-D3(BJ)": 0.81, "note": "The path's stretches weren't all joined by saddles' own descents, so it may have a further hump."}, "the barrier at the bond with the lowest top": {"r²SCAN+rVV10": 1.26, "r²SCAN": 1.27, "rev-vdW-DF2": 1.2, "PBE0-D3(BJ)": 1.29, "note": "The path's stretches weren't all joined by saddles' own descents, so it may have a further hump."}, "the lowest energy of reaction": {"r²SCAN+rVV10": -0.96, "r²SCAN": -0.78, "rev-vdW-DF2": -0.87, "PBE0-D3(BJ)": -0.91}, "a typical top over the free gas": {"r²SCAN+rVV10": 1.1, "r²SCAN": 1.32, "rev-vdW-DF2": 1.09, "PBE0-D3(BJ)": 1.25, "note": "It's over 3 bonds. A doubt at one of them: The path's stretches weren't all joined by saddles' own descents, so it may have a further hump. A doubt at one of them: The path's stretches weren't all joined by saddles' own descents, so it may have a further hump. A doubt at one of them: The path's stretches weren't all joined by saddles' own descents, so it may have a further hump."}, "a typical barrier": {"r²SCAN+rVV10": 1.66, "r²SCAN": 1.67, "rev-vdW-DF2": 1.52, "PBE0-D3(BJ)": 1.69, "note": "It's over 3 bonds. A doubt at one of them: The path's stretches weren't all joined by saddles' own descents, so it may have a further hump. A doubt at one of them: The path's stretches weren't all joined by saddles' own descents, so it may have a further hump. A doubt at one of them: The path's stretches weren't all joined by saddles' own descents, so it may have a further hump."}, "a typical energy of reaction": {"r²SCAN+rVV10": -0.08, "r²SCAN": 0.14, "rev-vdW-DF2": -0.01, "PBE0-D3(BJ)": 0.06, "note": "It's over 3 bonds."}}, "methods_agree_on": {"the sign of the lowest energy of reaction": true, "the sign of a typical energy of reaction": false, "the order of the bonds' tops": true, "the order of their energies of reaction": true}, "bonds": [{"cell": 1, "atoms_M_and_X": [35, 72], "chosen_for": "being typical", "outcome": "The path has 2 saddles. On the way H rests on another atom than X. The products' lowest form is 0.56 eV under the path's own end.", "over_the_free_gas_and_the_bare_film_eV": {"before the top": {"r²SCAN+rVV10": -0.6, "r²SCAN": -0.38, "rev-vdW-DF2": -0.47, "PBE0-D3(BJ)": -0.48}, "top": {"r²SCAN+rVV10": 1.25, "r²SCAN": 1.47, "rev-vdW-DF2": 1.25, "PBE0-D3(BJ)": 1.38}, "products": {"r²SCAN+rVV10": 0.07, "r²SCAN": 0.29, "rev-vdW-DF2": 0.14, "PBE0-D3(BJ)": 0.22}}, "barrier_eV": {"r²SCAN+rVV10": 1.85, "r²SCAN": 1.85, "rev-vdW-DF2": 1.72, "PBE0-D3(BJ)": 1.85}, "r²SCAN+rVV10": {"zero-point_energies_to_add_eV": {"before the top": 0.09, "top": -0.01, "products": 0.11}, "top's_imaginary_wavenumber_with_the_rest_of_the_film_held_per_cm": 961, "each_step's_start,_saddle_and_end_over_the_path's_start,_at_the_search's_settings,_eV": [[0.0, 1.82, 1.2], [0.75, 1.82, 1.24]], "bare_film": {"M's_neighbours_Å": "O 1.45, O 1.56, O 1.57, O 1.59", "X's_neighbours_Å": "P 1.56, Si 1.65", "angles_at_X_from_M_degrees": [130], "distances_Å": {"M–X": 1.56}, "Bader_charges": {"M": 3.75, "X": -1.58}, "gap_at_Γ_eV": {"r²SCAN+rVV10": 5.77, "PBE0-D3(BJ)": 7.79}}, "before the top": {"distances_Å": {"M–X": 1.55, "M–Y": 3.74, "Y–H": 0.98, "X–H": 3.41}, "Bader_charges": {"M": 3.76, "X": -1.58, "Y": -1.27, "H": 0.64}, "Y's_neighbours_Å": "H 0.97, H 0.98", "gap_at_Γ_eV": {"r²SCAN+rVV10": 5.41, "PBE0-D3(BJ)": 7.53}}, "top": {"distances_Å": {"M–X": 2.08, "M–Y": 1.55, "Y–H": 2.69, "X–H": 1.19}, "Bader_charges": {"M": 3.74, "X": -1.5, "Y": -1.45, "H": 0.66}, "gap_at_Γ_eV": {"r²SCAN+rVV10": 5.73, "PBE0-D3(BJ)": 7.75}}, "products": {"distances_Å": {"M–X": 2.99, "M–Y": 1.56, "Y–H": 2.65, "X–H": 0.99}, "Bader_charges": {"M": 3.75, "X": -1.48, "Y": -1.44, "H": 0.68}, "Y's_neighbours_Å": "H 1.00, P 1.56", "gap_at_Γ_eV": {"r²SCAN+rVV10": 5.71, "PBE0-D3(BJ)": 7.73}}, "atoms_about_M_at_the_top_Å": "P(M) 0.00 0.00 0.00; O -1.35 -0.65 0.29; O(Y) 0.35 1.47 0.33; O 1.28 -0.87 0.10; O -0.08 0.19 -1.63; H(H) -1.11 -0.48 1.49; O(X) -0.16 -0.07 2.07; H 0.50 2.07 -0.45; P -1.11 -0.27 -2.72; Si 0.45 0.82 3.26; O 0.79 3.21 -1.42; O 1.96 1.25 2.97; O -0.18 -2.56 3.30; O -0.36 2.18 3.60; O 0.30 -0.20 4.53; Si -0.61 -1.52 4.47", "rates": {"25 °C": {"log10_prefactor_per_s": 13.7, "log10_rate_once_there_per_s": -17.6, "log10_rate_at_1_bar_per_s": -17.6, "its_range_over_the_methods": [-19.6, -16.0], "free_energy_of_reaction_eV": 0.63}, "400 °C": {"log10_prefactor_per_s": 12.5, "log10_rate_once_there_per_s": -1.4, "log10_rate_at_1_bar_per_s": -4.6, "its_range_over_the_methods": [-6.2, -4.5], "free_energy_of_reaction_eV": 1.27}, "900 °C": {"log10_prefactor_per_s": 12.1, "log10_rate_once_there_per_s": 4.1, "log10_rate_at_1_bar_per_s": -0.5, "its_range_over_the_methods": [-1.4, -0.5], "free_energy_of_reaction_eV": 2.09}}}, "doubts": ["Some of these results are doubtful; see the notes after them."], "notes_on_the_results": {"doubts": ["The path's stretches weren't all joined by saddles' own descents, so it may have a further hump."]}}, {"cell": 3, "atoms_M_and_X": [33, 68], "chosen_for": "a low top and low products", "outcome": "The path has 2 saddles. On the way H rests on another atom than X.", "over_the_free_gas_and_the_bare_film_eV": {"before the top": {"r²SCAN+rVV10": -0.58, "r²SCAN": -0.37, "rev-vdW-DF2": -0.38, "PBE0-D3(BJ)": -0.48}, "top": {"r²SCAN+rVV10": 0.69, "r²SCAN": 0.9, "rev-vdW-DF2": 0.74, "PBE0-D3(BJ)": 0.84}, "products": {"r²SCAN+rVV10": -0.83, "r²SCAN": -0.62, "rev-vdW-DF2": -0.7, "PBE0-D3(BJ)": -0.76}}, "barrier_eV": {"r²SCAN+rVV10": 1.27, "r²SCAN": 1.28, "rev-vdW-DF2": 1.12, "PBE0-D3(BJ)": 1.32}, "r²SCAN+rVV10": {"zero-point_energies_to_add_eV": {"before the top": 0.11, "top": 0.0, "products": 0.11}, "top's_imaginary_wavenumber_with_the_rest_of_the_film_held_per_cm": 1096, "each_step's_start,_saddle_and_end_over_the_path's_start,_at_the_search's_settings,_eV": [[0.0, 1.25, 0.44], [0.79, 1.2, -0.29]], "bare_film": {"M's_neighbours_Å": "O 1.45, O 1.56, O 1.58, O 1.58", "X's_neighbours_Å": "P 1.58, Si 1.64", "angles_at_X_from_M_degrees": [147], "distances_Å": {"M–X": 1.58}, "Bader_charges": {"M": 3.76, "X": -1.6}, "gap_at_Γ_eV": {"r²SCAN+rVV10": 5.85, "PBE0-D3(BJ)": 7.85}}, "before the top": {"distances_Å": {"M–X": 1.57, "M–Y": 3.23, "Y–H": 0.98, "X–H": 2.85}, "Bader_charges": {"M": 3.78, "X": -1.6, "Y": -1.29, "H": 0.66}, "Y's_neighbours_Å": "H 0.97, H 0.98", "gap_at_Γ_eV": {"r²SCAN+rVV10": 5.57, "PBE0-D3(BJ)": 7.67}}, "top": {"distances_Å": {"M–X": 1.58, "M–Y": 2.01, "Y–H": 1.25, "X–H": 2.8}, "Bader_charges": {"M": 3.72, "X": -1.59, "Y": -1.29, "H": 0.63}, "gap_at_Γ_eV": {"r²SCAN+rVV10": 5.34, "PBE0-D3(BJ)": 7.35}}, "products": {"distances_Å": {"M–X": 3.36, "M–Y": 1.57, "Y–H": 2.51, "X–H": 0.98}, "Bader_charges": {"M": 3.75, "X": -1.49, "Y": -1.45, "H": 0.68}, "Y's_neighbours_Å": "H 0.99, P 1.57", "other_bonds_changed": {"made": {"Si–O": 1}}, "gap_at_Γ_eV": {"r²SCAN+rVV10": 5.88, "PBE0-D3(BJ)": 7.91}}, "atoms_about_M_at_the_top_Å": "P(M) 0.00 0.00 0.00; O 0.07 0.10 1.53; O(X) 0.86 0.96 -0.92; O -1.26 -0.63 -0.74; O 0.94 -1.27 -0.24; H(H) -0.66 1.05 1.44; O(Y) -1.10 1.62 0.41; H -2.05 1.53 0.27; Si -1.20 -1.74 -1.98; Si 1.61 2.39 -1.07; O 2.20 2.86 0.39; O 0.63 3.53 -1.59; O 2.89 2.18 -2.05; O -1.96 3.85 -1.20; O -1.85 1.02 4.00", "rates": {"25 °C": {"log10_prefactor_per_s": 14.1, "log10_rate_once_there_per_s": -7.4, "log10_rate_at_1_bar_per_s": -7.4, "its_range_over_the_methods": [-10.2, -7.4], "free_energy_of_reaction_eV": -0.27}, "400 °C": {"log10_prefactor_per_s": 13.1, "log10_rate_once_there_per_s": 3.6, "log10_rate_at_1_bar_per_s": -0.3, "its_range_over_the_methods": [-1.9, -0.3], "free_energy_of_reaction_eV": 0.36}, "900 °C": {"log10_prefactor_per_s": 12.8, "log10_rate_once_there_per_s": 7.3, "log10_rate_at_1_bar_per_s": 2.1, "its_range_over_the_methods": [1.1, 2.1], "free_energy_of_reaction_eV": 1.16}}}, "doubts": ["Some of these results are doubtful; see the notes after them."], "notes_on_the_results": {"doubts": ["The path's stretches weren't all joined by saddles' own descents, so it may have a further hump."]}}, {"cell": 3, "atoms_M_and_X": [33, 106], "chosen_for": "a low top", "outcome": "The path has 2 saddles. On the way H rests on another atom than X. The products' lowest form is 0.14 eV under the path's own end.", "over_the_free_gas_and_the_bare_film_eV": {"before the top": {"r²SCAN+rVV10": -0.58, "r²SCAN": -0.37, "rev-vdW-DF2": -0.38, "PBE0-D3(BJ)": -0.48}, "top": {"r²SCAN+rVV10": 0.68, "r²SCAN": 0.9, "rev-vdW-DF2": 0.82, "PBE0-D3(BJ)": 0.81}, "products": {"r²SCAN+rVV10": -0.33, "r²SCAN": -0.12, "rev-vdW-DF2": -0.22, "PBE0-D3(BJ)": -0.23}}, "barrier_eV": {"r²SCAN+rVV10": 1.26, "r²SCAN": 1.27, "rev-vdW-DF2": 1.2, "PBE0-D3(BJ)": 1.29}, "r²SCAN+rVV10": {"zero-point_energies_to_add_eV": {"before the top": 0.11, "top": 0.07, "products": 0.12}, "top's_imaginary_wavenumber_with_the_rest_of_the_film_held_per_cm": 27, "each_step's_start,_saddle_and_end_over_the_path's_start,_at_the_search's_settings,_eV": [[0.0, 1.25, 0.43], [0.54, 1.27, 0.4]], "bare_film": {"M's_neighbours_Å": "O 1.45, O 1.56, O 1.58, O 1.58", "X's_neighbours_Å": "P 1.56, Si 1.62", "angles_at_X_from_M_degrees": [153], "distances_Å": {"M–X": 1.56}, "Bader_charges": {"M": 3.76, "X": -1.61}, "gap_at_Γ_eV": {"r²SCAN+rVV10": 5.85, "PBE0-D3(BJ)": 7.85}}, "before the top": {"distances_Å": {"M–X": 1.55, "M–Y": 3.23, "Y–H": 0.98, "X–H": 4.01}, "Bader_charges": {"M": 3.78, "X": -1.61, "Y": -1.3, "H": 0.66}, "Y's_neighbours_Å": "H 0.97, H 0.98", "gap_at_Γ_eV": {"r²SCAN+rVV10": 5.56, "PBE0-D3(BJ)": 7.66}}, "top": {"distances_Å": {"M–X": 2.22, "M–Y": 1.58, "Y–H": 3.24, "X–H": 1.55}, "Bader_charges": {"M": 3.76, "X": -1.53, "Y": -1.44, "H": 0.68}, "other_bonds_changed": {"made": {"O–H(H)": 1}}, "gap_at_Γ_eV": {"r²SCAN+rVV10": 5.12, "PBE0-D3(BJ)": 7.13}}, "products": {"distances_Å": {"M–X": 3.25, "M–Y": 1.55, "Y–H": 3.03, "X–H": 0.98}, "Bader_charges": {"M": 3.74, "X": -1.48, "Y": -1.45, "H": 0.68}, "Y's_neighbours_Å": "H 1.01, P 1.55", "gap_at_Γ_eV": {"r²SCAN+rVV10": 5.66, "PBE0-D3(BJ)": 7.68}}, "atoms_about_M_at_the_top_Å": "P(M) 0.00 0.00 0.00; O 0.01 -0.28 1.52; O -0.84 -0.95 -0.89; O 1.29 0.56 -0.68; O(Y) -0.86 1.32 -0.03; H(H) 0.53 -1.16 1.53; H -1.80 1.23 0.19; O(X) 1.16 -1.87 0.31; O 1.01 3.11 -1.52; Si 2.40 -2.81 0.50; O -3.72 0.96 0.03; O -0.10 -3.50 -1.73; O -1.53 3.66 -1.30; O -1.49 -1.82 3.62; O 3.74 -1.96 0.93; O 2.77 -3.72 -0.79; O 0.67 -3.17 3.56; O 2.25 -3.95 1.63", "rates": {"25 °C": {"log10_prefactor_per_s": 12.8, "log10_rate_once_there_per_s": -8.5, "log10_rate_at_1_bar_per_s": -8.6, "its_range_over_the_methods": [-11.4, -8.6], "free_energy_of_reaction_eV": 0.24}, "400 °C": {"log10_prefactor_per_s": 12.3, "log10_rate_once_there_per_s": 2.9, "log10_rate_at_1_bar_per_s": -1.1, "its_range_over_the_methods": [-2.7, -1.1], "free_energy_of_reaction_eV": 0.88}, "900 °C": {"log10_prefactor_per_s": 12.2, "log10_rate_once_there_per_s": 6.7, "log10_rate_at_1_bar_per_s": 1.4, "its_range_over_the_methods": [0.5, 1.4], "free_energy_of_reaction_eV": 1.71}}}, "doubts": ["Some of these results are doubtful; see the notes after them."], "notes_on_the_results": {"doubts": ["The path's stretches weren't all joined by saddles' own descents, so it may have a further hump."]}}, {"cell": 3, "atoms_M_and_X": [34, 77], "chosen_for": "being typical", "outcome": "The path has 2 saddles. On the way H rests on another atom than X. The barrier counts from another minimum of the molecule's, which lies 0.59 eV under the path's start. That minimum was found close by in another search, which may not be among these runs. With the rest of the film held, the reacting atoms have no unstable vibration at the top, so their softest stands in for it, and any rate is rougher.", "over_the_free_gas_and_the_bare_film_eV": {"before the top": {"r²SCAN+rVV10": -0.57, "r²SCAN": -0.37, "rev-vdW-DF2": -0.47, "PBE0-D3(BJ)": -0.45}, "top": {"r²SCAN+rVV10": 0.98, "r²SCAN": 1.2, "rev-vdW-DF2": 0.97, "PBE0-D3(BJ)": 1.13}, "products": {"r²SCAN+rVV10": -0.28, "r²SCAN": -0.07, "rev-vdW-DF2": -0.19, "PBE0-D3(BJ)": -0.15}}, "barrier_eV": {"r²SCAN+rVV10": 1.55, "r²SCAN": 1.56, "rev-vdW-DF2": 1.43, "PBE0-D3(BJ)": 1.58}, "r²SCAN+rVV10": {"zero-point_energies_to_add_eV": {"before the top": 0.08, "top": 0.08, "products": 0.11}, "each_step's_start,_saddle_and_end_over_the_path's_start,_at_the_search's_settings,_eV": [[0.0, 0.7, 0.54], [0.41, 0.94, -0.3]], "bare_film": {"M's_neighbours_Å": "O 1.46, O 1.54, O 1.56, O 1.57", "X's_neighbours_Å": "P 1.56, Si 1.63", "angles_at_X_from_M_degrees": [143], "distances_Å": {"M–X": 1.56}, "Bader_charges": {"M": 3.77, "X": -1.6}, "gap_at_Γ_eV": {"r²SCAN+rVV10": 5.85, "PBE0-D3(BJ)": 7.85}}, "before the top": {"distances_Å": {"M–X": 1.57, "M–Y": 3.3, "Y–H": 0.97, "X–H": 5.66}, "Bader_charges": {"M": 3.77, "X": -1.6, "Y": -1.24, "H": 0.62}, "Y's_neighbours_Å": "H 0.97, H 0.97", "gap_at_Γ_eV": {"r²SCAN+rVV10": 5.41, "PBE0-D3(BJ)": 7.52}}, "top": {"distances_Å": {"M–X": 2.21, "M–Y": 1.59, "Y–H": 3.22, "X–H": 1.67}, "Bader_charges": {"M": 3.75, "X": -1.53, "Y": -1.4, "H": 0.68}, "other_bonds_changed": {"made": {"O–H(H)": 1}}, "gap_at_Γ_eV": {"r²SCAN+rVV10": 5.04, "PBE0-D3(BJ)": 7.06}}, "products": {"distances_Å": {"M–X": 3.08, "M–Y": 1.57, "Y–H": 3.89, "X–H": 0.98}, "Bader_charges": {"M": 3.76, "X": -1.48, "Y": -1.42, "H": 0.66}, "Y's_neighbours_Å": "H 0.98, P 1.57", "gap_at_Γ_eV": {"r²SCAN+rVV10": 5.76, "PBE0-D3(BJ)": 7.8}}, "atoms_about_M_at_the_top_Å": "P(M) 0.00 0.00 0.00; O 1.25 0.87 -0.07; O -1.22 0.96 0.02; O -0.19 -1.35 0.76; O(Y) 0.03 -0.61 -1.46; H(H) -0.18 -1.06 1.72; H -0.45 -1.45 -1.56; O(X) 0.14 0.53 2.14; Si -2.77 0.53 0.34; Si 2.31 1.34 -1.27; O 1.55 1.63 -2.65; Si 0.43 0.35 3.66; O -0.93 1.38 -3.39; O 1.50 -3.13 2.36; O -0.43 -0.96 4.20; O 2.00 0.08 3.96; O -0.02 1.57 4.65", "rates": {"25 °C": {"log10_prefactor_per_s": 11.7, "log10_rate_once_there_per_s": -14.4, "log10_rate_at_1_bar_per_s": -14.5, "its_range_over_the_methods": [-16.5, -12.9], "free_energy_of_reaction_eV": 0.28}, "400 °C": {"log10_prefactor_per_s": 11.4, "log10_rate_once_there_per_s": -0.2, "log10_rate_at_1_bar_per_s": -3.2, "its_range_over_the_methods": [-4.8, -3.1], "free_energy_of_reaction_eV": 0.9}, "900 °C": {"log10_prefactor_per_s": 11.3, "log10_rate_once_there_per_s": 4.6, "log10_rate_at_1_bar_per_s": 0.3, "its_range_over_the_methods": [-0.7, 0.3], "free_energy_of_reaction_eV": 1.68}}}, "doubts": ["Some of these results are doubtful; see the notes after them."], "notes_on_the_results": {"doubts": ["The path's stretches weren't all joined by saddles' own descents, so it may have a further hump."]}}, {"cell": 3, "atoms_M_and_X": [35, 73], "chosen_for": "low products", "outcome": "The path has 2 saddles. On the way H rests on another atom than X. The barrier counts from another minimum of the molecule's, which lies 0.04 eV under the path's start.", "over_the_free_gas_and_the_bare_film_eV": {"before the top": {"r²SCAN+rVV10": -0.57, "r²SCAN": -0.37, "rev-vdW-DF2": -0.47, "PBE0-D3(BJ)": -0.45}, "top": {"r²SCAN+rVV10": 1.11, "r²SCAN": 1.33, "rev-vdW-DF2": 1.07, "PBE0-D3(BJ)": 1.26}, "products": {"r²SCAN+rVV10": -0.96, "r²SCAN": -0.78, "rev-vdW-DF2": -0.87, "PBE0-D3(BJ)": -0.91}}, "barrier_eV": {"r²SCAN+rVV10": 1.69, "r²SCAN": 1.69, "rev-vdW-DF2": 1.54, "PBE0-D3(BJ)": 1.71}, "r²SCAN+rVV10": {"zero-point_energies_to_add_eV": {"before the top": 0.08, "top": 0.0, "products": 0.07}, "top's_imaginary_wavenumber_with_the_rest_of_the_film_held_per_cm": 907, "each_step's_start,_saddle_and_end_over_the_path's_start,_at_the_search's_settings,_eV": [[0.0, 1.62, 1.14], [1.25, 1.41, -0.44]], "bare_film": {"M's_neighbours_Å": "O 1.46, O 1.55, O 1.57, O 1.57", "X's_neighbours_Å": "P 1.57, Si 1.65", "angles_at_X_from_M_degrees": [153], "distances_Å": {"M–X": 1.57}, "Bader_charges": {"M": 3.78, "X": -1.61}, "gap_at_Γ_eV": {"r²SCAN+rVV10": 5.85, "PBE0-D3(BJ)": 7.85}}, "before the top": {"distances_Å": {"M–X": 1.56, "M–Y": 3.58, "Y–H": 0.97, "X–H": 4.36}, "Bader_charges": {"M": 3.78, "X": -1.6, "Y": -1.24, "H": 0.62}, "Y's_neighbours_Å": "H 0.97, H 0.97", "gap_at_Γ_eV": {"r²SCAN+rVV10": 5.41, "PBE0-D3(BJ)": 7.52}}, "top": {"distances_Å": {"M–X": 1.62, "M–Y": 2.01, "Y–H": 1.32, "X–H": 3.27}, "Bader_charges": {"M": 3.73, "X": -1.59, "Y": -1.27, "H": 0.64}, "gap_at_Γ_eV": {"r²SCAN+rVV10": 5.24, "PBE0-D3(BJ)": 7.29}}, "products": {"distances_Å": {"M–X": 3.41, "M–Y": 1.54, "Y–H": 4.02, "X–H": 0.97}, "Bader_charges": {"M": 3.74, "X": -1.47, "Y": -1.49, "H": 0.66}, "Y's_neighbours_Å": "H 1.01, P 1.54", "gap_at_Γ_eV": {"r²SCAN+rVV10": 5.61, "PBE0-D3(BJ)": 7.64}}, "atoms_about_M_at_the_top_Å": "P(M) 0.00 0.00 0.00; O 0.79 1.34 -0.07; O 0.60 -1.17 0.82; O -1.56 0.00 -0.20; O(X) 0.33 -0.57 -1.48; H(H) 0.41 1.59 0.97; O(Y) -0.31 0.85 1.79; H -1.21 1.12 2.01; Si -2.29 1.11 -1.17; O -1.28 1.66 -2.30; Si -0.16 -1.30 -2.87; O -0.26 -1.43 3.54; O -1.74 -1.19 -3.24; O 0.21 -2.87 -2.72; O 0.68 -0.68 -4.10", "rates": {"25 °C": {"log10_prefactor_per_s": 13.1, "log10_rate_once_there_per_s": -15.4, "log10_rate_at_1_bar_per_s": -15.4, "its_range_over_the_methods": [-17.3, -13.3], "free_energy_of_reaction_eV": -0.44}, "400 °C": {"log10_prefactor_per_s": 12.1, "log10_rate_once_there_per_s": -0.5, "log10_rate_at_1_bar_per_s": -3.5, "its_range_over_the_methods": [-5.1, -3.2], "free_energy_of_reaction_eV": 0.16}, "900 °C": {"log10_prefactor_per_s": 11.8, "log10_rate_once_there_per_s": 4.5, "log10_rate_at_1_bar_per_s": 0.2, "its_range_over_the_methods": [-0.7, 0.4], "free_energy_of_reaction_eV": 0.93}}}, "doubts": ["Some of these results are doubtful; see the notes after them."], "notes_on_the_results": {"doubts": ["The path's stretches weren't all joined by saddles' own descents, so it may have a further hump."]}}, {"cell": 3, "atoms_M_and_X": [36, 86], "chosen_for": "being typical", "outcome": "The path has 2 saddles. On the way H rests on another atom than X. The barrier counts from another minimum of the molecule's, which lies 0.25 eV under the path's start. The products' lowest form is 0.08 eV under the path's own end.", "over_the_free_gas_and_the_bare_film_eV": {"before the top": {"r²SCAN+rVV10": -0.51, "r²SCAN": -0.3, "rev-vdW-DF2": -0.34, "PBE0-D3(BJ)": -0.4}, "top": {"r²SCAN+rVV10": 1.09, "r²SCAN": 1.3, "rev-vdW-DF2": 1.05, "PBE0-D3(BJ)": 1.24}, "products": {"r²SCAN+rVV10": -0.03, "r²SCAN": 0.18, "rev-vdW-DF2": 0.03, "PBE0-D3(BJ)": 0.11}}, "barrier_eV": {"r²SCAN+rVV10": 1.6, "r²SCAN": 1.6, "rev-vdW-DF2": 1.39, "PBE0-D3(BJ)": 1.64}, "r²SCAN+rVV10": {"zero-point_energies_to_add_eV": {"before the top": 0.12, "top": 0.09, "products": 0.11}, "top's_imaginary_wavenumber_with_the_rest_of_the_film_held_per_cm": 14, "each_step's_start,_saddle_and_end_over_the_path's_start,_at_the_search's_settings,_eV": [[0.0, 1.0, 0.32], [0.79, 1.34, 0.31]], "bare_film": {"M's_neighbours_Å": "O 1.45, O 1.57, O 1.57, O 1.58", "X's_neighbours_Å": "P 1.57, Si 1.63", "angles_at_X_from_M_degrees": [137], "distances_Å": {"M–X": 1.57}, "Bader_charges": {"M": 3.75, "X": -1.6}, "gap_at_Γ_eV": {"r²SCAN+rVV10": 5.85, "PBE0-D3(BJ)": 7.85}}, "before the top": {"distances_Å": {"M–X": 1.57, "M–Y": 3.5, "Y–H": 0.98, "X–H": 3.65}, "Bader_charges": {"M": 3.76, "X": -1.6, "Y": -1.28, "H": 0.64}, "Y's_neighbours_Å": "H 0.97, H 0.98", "gap_at_Γ_eV": {"r²SCAN+rVV10": 5.38, "PBE0-D3(BJ)": 7.5}}, "top": {"distances_Å": {"M–X": 2.23, "M–Y": 1.59, "Y–H": 3.18, "X–H": 1.62}, "Bader_charges": {"M": 3.72, "X": -1.51, "Y": -1.41, "H": 0.68}, "other_bonds_changed": {"made": {"O–H(H)": 1}}, "gap_at_Γ_eV": {"r²SCAN+rVV10": 5.28, "PBE0-D3(BJ)": 7.27}}, "products": {"distances_Å": {"M–X": 3.06, "M–Y": 1.55, "Y–H": 2.99, "X–H": 0.97}, "Bader_charges": {"M": 3.74, "X": -1.47, "Y": -1.43, "H": 0.68}, "Y's_neighbours_Å": "H 0.99, P 1.55", "gap_at_Γ_eV": {"r²SCAN+rVV10": 5.77, "PBE0-D3(BJ)": 7.78}}, "atoms_about_M_at_the_top_Å": "P(M) 0.00 0.00 0.00; O 1.15 0.35 -0.98; O -0.05 0.24 1.54; O -0.82 -1.31 -0.27; O(Y) -0.93 1.20 -0.48; H(H) 1.82 -0.38 -0.78; H -1.50 1.59 0.20; O(X) 1.67 -1.40 0.47; Si -1.46 -1.88 -1.67; Si -0.90 -0.54 2.72; O -2.43 -0.71 -2.22; Si 2.85 -1.20 1.50; O -3.47 0.02 0.11; O 2.37 -0.36 2.82; O -2.76 2.03 1.60; O 4.12 -0.33 0.90; O 2.52 -2.56 -2.46; O 3.56 -2.62 1.92", "rates": {"25 °C": {"log10_prefactor_per_s": 12.6, "log10_rate_once_there_per_s": -14.4, "log10_rate_at_1_bar_per_s": -15.1, "its_range_over_the_methods": [-18.7, -14.4], "free_energy_of_reaction_eV": 0.54}, "400 °C": {"log10_prefactor_per_s": 12.3, "log10_rate_once_there_per_s": 0.3, "log10_rate_at_1_bar_per_s": -4.3, "its_range_over_the_methods": [-5.9, -4.1], "free_energy_of_reaction_eV": 1.16}, "900 °C": {"log10_prefactor_per_s": 12.1, "log10_rate_once_there_per_s": 5.3, "log10_rate_at_1_bar_per_s": -0.5, "its_range_over_the_methods": [-1.5, -0.4], "free_energy_of_reaction_eV": 1.95}}}, "doubts": ["Some of these results are doubtful; see the notes after them."], "notes_on_the_results": {"doubts": ["The path's stretches weren't all joined by saddles' own descents, so it may have a further hump."]}}], "run_times": ["r²SCAN+rVV10 relaxation of the film alone, in VASP, 3 runs (110 atoms): 235 to 274 s each on 16 vCPUs (Intel Xeon).", "a search for the reaction's paths with the learned potential PET-MAD and D3(BJ), 3 runs (113 atoms): 3,620 to 5,134 s each on 32 vCPUs (AMD EPYC).", "a search for the reaction's paths with the learned potential PET-MAD and D3(BJ), 6 runs (112 to 113 atoms): 3,585 to 10,779 s each on 8 vCPUs (AMD EPYC, Intel Xeon).", "a search from other gases' saddles with the learned potential PET-MAD and D3(BJ), 3 runs (113 atoms): 2,307 to 3,486 s each on 8 vCPUs (AMD EPYC, Intel Xeon).", "a search for the ways between a path's saddles with the learned potential PET-MAD and D3(BJ), 3 runs (113 atoms): 1,202 to 1,497 s each on 8 vCPUs (AMD EPYC).", "r²SCAN+rVV10 search for the saddle and its two sides, in VASP, with the learned potential PET-MAD choosing the steps, 6 runs (113 atoms): 2,064 to 4,951 s each on 16 vCPUs (AMD EPYC, Intel Xeon).", "r²SCAN+rVV10 relaxation of the products, in VASP, with the learned potential PET-MAD choosing the steps, 8 runs (113 atoms): 107 to 531 s each on 16 vCPUs (AMD EPYC, Intel Xeon).", "a search for the products' other forms with the learned potential PET-MAD and D3(BJ), 6 runs (113 atoms): 298 to 403 s each on 4 vCPUs (Intel Xeon).", "r²SCAN+rVV10 relaxation of the film once the gas is taken out, in VASP, with the learned potential PET-MAD choosing the steps, 8 runs (110 atoms): 211 to 1,615 s each on 16 vCPUs (AMD EPYC, Intel Xeon).", "a search for the molecule's other poses with the learned potential PET-MAD and D3(BJ), 6 runs (113 atoms): 92 to 189 s each on 4 vCPUs (AMD EPYC).", "single points in r²SCAN+rVV10, then rev-vdW-DF2, then r²SCAN, then PBE0-D3(BJ), in VASP, 20 runs (3 to 113 atoms): 158 to 1,828 s each on 16 vCPUs (AMD EPYC, Intel Xeon).", "r²SCAN+rVV10 vibrations of the reacting atoms, by finite differences, in VASP, 24 runs (110 to 113 atoms): 620 to 1,961 s each on 16 vCPUs (AMD EPYC, Intel Xeon).", "r²SCAN+rVV10 single points with no spin, opposed spins and as a triplet, in VASP, 12 runs (113 atoms): 1,155 to 4,121 s each on 16 vCPUs (AMD EPYC, Intel Xeon).", "r²SCAN+rVV10 relaxation and vibrations of the free gas, in VASP (3 atoms): 507 s on 16 vCPUs (Intel Xeon)."]}